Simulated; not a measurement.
{"formula": "Sr2CoRhO5", "space_group": "Cmc2_1", "property": "orbital make-up of the electronic states", "method": {"name": "r²SCAN+U (U = 2.3 eV on Co), with Löwdin's projections of the states", "program": "our DFT code", "known_error": "In our tests on eleven compounds of Cr to Ni, VASP's U, which acts on other orbitals than our DFT code's, gave the d states 1 to 9 points more of the valence edge, in one made the lowest empty state another band's, and moved the d states' centre up by up to 0.4 eV and the anion's p down by up to 0.6 in the five where those were compared, while another choice of orbitals often changes a share by 10 to 60% of itself."}, "notes": ["Our DFT code projects the states on free atoms' orbitals, made orthogonal by Löwdin's method, and our own script averages over energy, so counts and shares are approximate.", "A shell's centre is the mean energy of the middle 80% of its filled states, over all its element's atoms, and its marks are the means around their 10% and 90% points. Its count includes its share of the bonds, so a formally empty shell has one too.", "What a shell has below the lowest energy that is counted, as in the 2s bands of N, O and F, is left out, so its count can be short.", "Energies are from the valence-band top, and states are counted down to −12 eV. A shell may have gaps between its marks, so its centre is a mean and needn't be a level. Weight in a distant band can pull a mark far out, and the centre too.", "The U lowers the filled states of the shell that it acts on and raises the empty ones, so these figures depend on its size.", "The shares of the highest filled and the lowest empty state are means over any states that are degenerate with them. Those within 0.3 eV can differ, since a flatter band nearby can outweigh that state.", "The rest of the states lies in shells that aren't named, such as most elements' outer s, or in no orbital, as between the atoms. Most metals' empty p shells aren't projected on, so their neighbours' counts and shares take in part of that weight.", "The empty d shell of Sr is projected on for the shares, and not for the counts.", "The d shell of Sr is wide enough to take in part of the neighbours' states, so its weight in the filled states can be too high.", "The remaining notes are on the crystal's structure and ground state.", "In our tests on oxides, the gap in r²SCAN with a U missed measured ones by 0.5 eV on average, and was about as often too wide as too narrow.", "r²SCAN+U can choose the wrong magnetic order, or give one to a crystal that really has none."], "caution": "The crystal's structure or ground state is in some doubt; see the notes after the results.", "values": {"filled_shells": {"Co 3d": {"electrons_per_atom": 6.9, "centre_eV": -5.26, "lower_mark_eV": -7.3, "upper_mark_eV": -2.0}, "Rh 4d": {"electrons_per_atom": 7.3, "centre_eV": -2.37, "lower_mark_eV": -5.5, "upper_mark_eV": -0.2}, "O 2p": {"electrons_per_atom": 5.1, "centre_eV": -3.4, "lower_mark_eV": -5.8, "upper_mark_eV": -1.4}}, "shares_within_0.3_eV_of_the_valence_band_top_percent": {"Rh 4d": 54, "O 2p": 37, "Co 3d": 4, "Sr 4d": 2, "the rest": 3}, "shares_within_0.3_eV_of_the_conduction_band_bottom_percent": {"Co 3d": 66, "O 2p": 23, "Rh 4d": 6, "Sr 4d": 2, "the rest": 3}, "shares_of_the_highest_filled_state_percent": {"Rh 4d": 54, "O 2p": 40, "Co 3d": 2, "Sr 4d": 2, "the rest": 3}, "shares_of_the_lowest_empty_state_percent": {"Co 3d": 55, "O 2p": 25, "Rh 4d": 12, "Sr 4d": 2, "the rest": 6}}, "structure": {"cell": {"a": 3.314, "b": 13.695, "c": 10.189}, "sites": [["Sr", "4a", 0, 0.1104, 0], ["Sr", "4a", 0, 0.1426, 0.3706], ["Co", "4a", 0, 0.4617, 0.2268], ["Rh", "4a", 0, 0.2086, 0.6589], ["O", "4a", 0, 0.0587, 0.6384], ["O", "4a", 0, 0.2847, 0.0341], ["O", "4a", 0, 0.3158, 0.2834], ["O", "4a", 0, 0.3626, 0.6783], ["O", "4a", 0, 0.5027, 0.3919]], "relaxed_in": "r²SCAN+U (U = 2.3 eV on Co)", "starting_structure": "a calculated one from the Alexandria database"}, "ground_state": {"method": "r²SCAN+U", "program": "our DFT code", "energy_above_hull_meV_per_atom": 59, "magnetic_order": "antiferromagnetic"}, "notes_on_the_results": {"notes": ["The remaining notes are on the crystal's structure and ground state.", "The electrons with a U may settle in several states, and this is the lowest that a search found in this cell."]}, "run_times": {"this_property": ["Our DFT code, r²SCAN+U single point with density of states, 2 runs (36 atoms, 75 k-points, 432-point k-mesh for the density of states, spin-polarised): 5.2 to 6.3 min each on 16 vCPUs (AMD EPYC).", "Of these, the runs added for the analysis of the shells (methods run: r²SCAN+U) used 1.7 vCPU-hours.", "Of these, the runs added for the analysis of the band edges (methods run: r²SCAN+U) used 83 vCPU-minutes.", "A calculation may also rest on runs that weren't added for it."]}}